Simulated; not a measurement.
{"formula": "RbMgMnBr5", "space_group": "C2/c", "property": "electric field gradients and quadrupole couplings", "method": {"name": "r²SCAN+U+rVV10 (U = 1.7 eV on Mn)", "program": "dft", "known_error": "In our tests on 74 crystals, none a known magnet or with a U, 83 quadrupole couplings lay typically 10% from the measured ones, but small ones can be far off, and in four salts with nearly degenerate d orbitals Fe's Mössbauer splittings were mostly 1.6 to 3 times too large."}, "notes": ["The gradients are for atoms at rest. Vzz is the tensor's principal value of largest size. A coupling is the size of eQVzz/h, for the isotope's tabulated quadrupole moment Q (Stone, IAEA, INDC(NDS)-0833, 2021). A site's number counts its element's sites in the structure's order.", "The gradients are those of the magnetic state, whose order, uneven filling of the orbitals or slight distortion can give a site a gradient or an asymmetry that the structure's symmetry forbids. Where it makes a site's atoms differ, the largest is given. An NQR line leaves out the hyperfine field of that order, which would split it.", "The remaining notes are on the crystal's structure and ground state.", "In our tests on five chlorides and bromides, the gap in r²SCAN with a U was up to 1.5 eV too narrow.", "r²SCAN+U+rVV10 can choose the wrong magnetic order, or give one to a crystal that really has none."], "caution": "Some of these results are doubtful; see the notes after them.", "values": {"sites": {"Rb": {"Vzz_1e21_V_per_m2": 3.64, "asymmetry": 0.38, "isotope": "87Rb", "quadrupole_coupling_size_MHz": 11.7, "highest_NQR_line_MHz": 6.01}, "Mg": {"Vzz_1e21_V_per_m2": -1.26, "asymmetry": 0.65, "isotope": "25Mg", "quadrupole_coupling_size_MHz": 6.05, "highest_NQR_line_MHz": 1.69}, "Mn": {"Vzz_1e21_V_per_m2": -1.49, "asymmetry": 0.93, "isotope": "55Mn", "quadrupole_coupling_size_MHz": 11.9, "highest_NQR_line_MHz": 3.17}, "Br1": {"Vzz_1e21_V_per_m2": 18.2, "asymmetry": 0.42, "Vzz_axis": "along c", "isotope": "79Br", "quadrupole_coupling_size_MHz": 136, "highest_NQR_line_MHz": 70.1}, "Br2": {"Vzz_1e21_V_per_m2": 16.1, "asymmetry": 0.47, "Vzz_axis": "at 22° to its shortest bond (to Mn)", "isotope": "79Br", "quadrupole_coupling_size_MHz": 120, "highest_NQR_line_MHz": 62.3}, "Br3": {"Vzz_1e21_V_per_m2": 17.1, "asymmetry": 0.34, "Vzz_axis": "at 15° to its shortest bond (to Mn)", "isotope": "79Br", "quadrupole_coupling_size_MHz": 128, "highest_NQR_line_MHz": 65.1}}}, "structure": {"cell": {"a": 9.1, "b": 12.28, "c": 9.676, "beta": 110.63}, "sites": [["Rb", "4e", 0, 0.3466, 0.25], ["Mg", "4a", 0, 0, 0], ["Mn", "4e", 0, 0.6857, 0.25], ["Br", "4e", 0, 0.0711, 0.25], ["Br", "8f", 0.115, 0.1985, 0.601], ["Br", "8f", 0.1932, 0.4289, 0.9494]], "relaxed_in": "r²SCAN+U+rVV10 (U = 1.7 eV on Mn)", "starting_structure": "a calculated one from the Alexandria database"}, "ground_state": {"method": "r²SCAN+U+rVV10", "program": "dft", "energy_above_hull_meV_per_atom": 59, "magnetic_order": "antiferromagnetic"}, "notes_on_the_results": {"notes": ["By Löwdin's projections, Br1's p orbital along the axis of Vzz holds 1.84 electrons, and the two across it 1.96 each on average; Br2's p orbital along the axis of Vzz holds 1.82 electrons, and the two across it 1.93 each on average; Br3's p orbital along the axis of Vzz holds 1.81 electrons, and the two across it 1.94 each on average. These counts move charge from anions to cations, so they compare only between sites with like neighbours, and to about 0.03 electron. In our tests an imbalance of under 0.2 electron followed the gradient poorly.", "Where the asymmetry is near 1, Vzz's sign and axis say little."]}, "run_times": {"this_property": ["r²SCAN+U+rVV10 single point with electric field gradients (32 atoms, 48 k-points, spin-polarised): 1.9 min on 16 vCPUs (Intel Xeon).", "r²SCAN+U+rVV10 single point (32 atoms, 48 k-points, spin-polarised): 57 s on 16 vCPUs (AMD EPYC).", "Together these used 46 vCPU-minutes."]}}